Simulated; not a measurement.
{"formula": "In8Te12S3", "space_group": "C2/c", "property": "Bader charges", "method": {"name": "r²SCAN+rVV10, with Bader's analysis of the density", "program": "our DFT code", "known_error": "In our tests on over 100 crystals, our DFT code's and VASP's mean charges of an element differed by 0.01 e in the median, and by about 0.3 e at most, in perchlorates, where our DFT code's match a calculation with all the electrons."}, "notes": ["Sites are numbered by element in the order of the structure's list, and are given only where an element's atoms differ by 0.05 e or more.", "A Bader charge is not an oxidation state: in a salt it's usually smaller, and in an alloy it also counts how the atoms share the space.", "Our own script averages the atoms' charges, and gives any maximum of the density on a bond between two like atoms of a non-metal or metalloid to those atoms.", "The values leave out spin–orbit coupling.", "The remaining notes are on the crystal's structure and ground state.", "The gap in r²SCAN+rVV10 is typically 20 to 30% too narrow, by our tests."], "structure": {"cell": {"a": 14.423, "b": 14.45, "c": 14.266, "beta": 91.04}, "sites": [["In", "8f", 0.099, 0.1409, 0.3449], ["In", "8f", 0.1352, 0.4075, 0.4133], ["In", "8f", 0.1405, 0.3799, 0.1063], ["In", "8f", 0.1703, 0.0995, 0.0945], ["Te", "8f", 0.0007, 0.1009, 0.9883], ["Te", "8f", 0.0043, 0.3427, 0.9742], ["Te", "8f", 0.1008, 0.4885, 0.7489], ["Te", "8f", 0.1493, 0.0163, 0.7478], ["Te", "8f", 0.2263, 0.2489, 0.8471], ["Te", "8f", 0.2433, 0.2474, 0.6034], ["S", "4e", 0, 0.2477, 0.25], ["S", "8f", 0.2402, 0.4987, 0.0172]], "relaxed_in": "r²SCAN+rVV10", "starting_structure": "a calculated one from the Open Quantum Materials Database"}, "values": {"mean_charges_e": {"In": 0.95, "Te": -0.38, "S": -0.99}, "charges_of_unlike_sites_e": {"Te1": -0.25, "Te2": -0.51, "Te3": -0.24, "Te4": -0.53, "Te5": -0.5, "Te6": -0.27}, "mean_basin_volumes_Å3": {"In": 20.8, "Te": 39.9, "S": 28.5}}, "ground_state": {"method": "r²SCAN+rVV10", "program": "our DFT code", "energy_above_hull_meV_per_atom": 0, "magnetic_order": "none"}, "run_times": {"this_property": ["Our DFT code, r²SCAN+rVV10 single point with Bader charges (46 atoms, 30 k-points): 81 s on 16 vCPUs (AMD EPYC)."]}}